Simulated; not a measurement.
{"formula": "Y4SiSbTe2", "space_group": "P2/m", "property": "relaxed structure and formation energy", "method": {"name": "r²SCAN+rVV10", "program": "dft"}, "notes": ["A learned potential took the relaxation's first steps, and DFT finished it. No distortion of lower symmetry was looked for, except any that an order of spins or orbitals brings, so the crystal may be unstable against one.", "The values with spin–orbit coupling rest on a further run, with no atom moved. All the others leave it out.", "The hull is built from a list of measured and predicted phases of these elements, in the same method. Most of those were relaxed by a learned potential and then loosely by DFT, which in a few left the potential's cell as it was.", "In our tests the cohesive energies of 22 transition metals missed by 0.4 eV per atom on average, and a compound carries its elements' errors in proportion.", "The states at the Fermi level are averaged over about 0.1 eV.", "A label such as Y1 counts that element's sites, in the structure's order.", "The formation energy is relative to hcp Y (ferromagnetic in r²SCAN+rVV10, unlike the real metal; the moments lower that metal by about 40 meV per Y atom), diamond Si, rhombohedral Sb and trigonal Te.", "Our list of phases has no other structure of this formula, so none was compared."], "values": {"formation_energy_eV_per_atom": -1.439, "energy_above_hull_meV_per_atom": 11, "cohesive_energy_eV_per_atom": 5.19, "band_gap_eV": 0.0, "states_at_fermi_level_per_eV_per_atom": 0.26, "unenhanced_sommerfeld_coefficient_mJ_per_K2_per_mol_of_atoms": 0.61, "density_g_per_cm3": 5.57, "volume_Å3_per_atom": 28.33, "magnetic_order": "none", "formation_energy_with_spin_orbit_eV_per_atom": -1.435, "band_gap_with_spin_orbit_eV": 0.0, "states_at_fermi_level_with_spin_orbit_per_eV_per_atom": 0.26, "dimensions_of_bonding": 3, "is_polar": false, "nearest_neighbours_Å": {"Y–Si": 2.87, "Y–Sb": 3.01, "Y–Te": 3.09}, "neighbours": {"Y1": "1 Si at 2.87 Å, 2 Sb at 3.01 Å and 3 Te (2 at 3.09 and 1 at 3.23 Å)", "Y2": "2 Si at 2.90 Å, 1 Sb at 3.03 Å and 3 Te (1 at 3.09 and 2 at 3.20 Å)", "Si": "6 Y (2 at 2.87 and 4 at 2.90 Å) [octahedron, angles 85 to 95°]", "Sb": "6 Y (4 at 3.01 and 2 at 3.03 Å) [octahedron, angles 84 to 96°]", "Te1": "6 Y at 3.09 Å [TeY₆ octahedron, angles 84 to 96°]", "Te2": "6 Y (4 at 3.20 and 2 at 3.23 Å) [TeY₆ octahedron, angles 84 to 96°]"}, "shortest_distances_of_other_pairs_Å": {"Y–Y": 3.93}, "lowest_mixture_of_other_formulas": [{"formula": "Y3SiTe2", "space_group": "Fddd", "share_of_atoms": 0.675, "formation_energy_eV_per_atom": -1.46, "structure_is_by_analogy": true}, {"formula": "Y6Sb5Te", "space_group": "C2/m", "share_of_atoms": 0.3, "formation_energy_eV_per_atom": -1.47, "structure_is_from": "Alexandria"}, {"formula": "YSi", "space_group": "Cmcm", "share_of_atoms": 0.025, "formation_energy_eV_per_atom": -0.925, "structure_is_from": "the Materials Project"}], "energy_above_that_mixture_meV_per_atom": 11}, "structure": {"cell": {"a": 7.467, "b": 4.283, "c": 7.507, "beta": 109.27}, "sites": [["Y", "2m", 0.2416, 0, 0.771], ["Y", "2n", 0.2291, 0.5, 0.2237], ["Si", "1a", 0, 0, 0], ["Sb", "1e", 0.5, 0.5, 0], ["Te", "1f", 0, 0.5, 0.5], ["Te", "1g", 0.5, 0, 0.5]], "relaxed_in": "r²SCAN+rVV10", "before_relaxation": {"source": "a calculated one from the Alexandria database", "space_group": "P2/m", "cell": {"a": 7.496, "b": 4.301, "c": 7.536, "beta": 109.15}, "sites": [["Y", "2m", 0.2415, 0, 0.7707], ["Y", "2n", 0.2281, 0.5, 0.223], ["Si", "1a", 0, 0, 0], ["Sb", "1e", 0.5, 0.5, 0], ["Te", "1f", 0, 0.5, 0.5], ["Te", "1g", 0.5, 0, 0.5]]}}, "notes_on_the_results": {"notes": ["Through its 3 Te, each Y shares edges with 3 Y, and corners with 9 Y (Y–Te–Y 84 to 180°). That count leaves out Si and Sb.", "No lower state came from starting with parallel spins."], "on_the_method": {"known_error": "On compounds with a large volume per atom in our tests, it missed measured formation enthalpies by 0.06 eV per atom and volumes by 1.7% on average. Its competing phases and elements may have used any of our builds. Put on one zero, their energies agreed within 0.13 meV per atom in nine of ten, but about one magnetic run in fifty ended in another state."}}, "run_times": {"relaxation_and_ground_state": ["The learned potential PET-MAD, first guess at the structure, which DFT may not use (8 atoms): 17 s on 4 vCPUs (AMD EPYC).", "r²SCAN+rVV10 single point, 2 runs (8 atoms): 7 s (128 k-points, light settings) and 16 s (48 k-points, spin-polarised) on 4 vCPUs (AMD EPYC).", "r²SCAN+rVV10 single point, 3 runs (8 atoms): from 7 s to 12 s (both of those: 128 k-points, spin-polarised, light settings) on 16 vCPUs (AMD EPYC), summing to 27 s.", "r²SCAN+rVV10 relaxation (8 atoms, 168 k-points, 5 steps): 11 s on 16 vCPUs (AMD EPYC).", "r²SCAN+rVV10 single point with band energies (8 atoms, 224 k-points, bands at 311 k-points): 12 s on 16 vCPUs (AMD EPYC).", "r²SCAN+rVV10 single point with density of states (8 atoms, 80 k-points, 640-point k-mesh for the density of states): 6 s on 16 vCPUs (AMD EPYC).", "r²SCAN+rVV10+SOC single point with density of states (8 atoms, 80 k-points, 640-point k-mesh for the density of states): 32 s on 16 vCPUs (AMD EPYC).", "Together these used 26 vCPU-minutes."]}}